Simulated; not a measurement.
{"material": "I4/mmm WSi₂(001) on P6₃/mmc Re(10-10)", "family": "joints between two conductors", "design": {"substrate": "Re", "film": "WSi2", "fit": 1}, "method": "One abrupt interface between two stoichiometric slabs in vacuum, at 0 K, with the film strained to the substrate. Indices are on the axes of each space group's standard setting. Each crystal was relaxed beforehand in r²SCAN+rVV10 in VASP. The learned potential PET-MAD ranked its faces and endings, and with D3 chose the arrangement, and but for magnetic metals and some other magnets set the film's thinning and inner displacements and each slab's far face, which DFT holds as they are. r²SCAN+rVV10 in our DFT code (PAW, 480 eV, dipole correction) relaxed up to 6 Å on each side of the interface, and the same atoms of each slab alone, for up to three pairs of endings. The values are those of the pair with the highest work of separation less the cost of its two cuts, which is the potential's less what the bare slabs gain in DFT.", "check_against_measurements": {"summary": "The works were compared with published values for 30 pairs. The 6 pairs of solid elements, whose values rest on estimated surface energies, were 0.27 J/m² off (root mean square), but the 24 of a metal on a carbide, nitride or boride, mostly measured as liquid drops and then raised by 28% (the median by which the solid metals' calculated surface energies exceed their liquids' measured surface tensions), were 1.3 J/m² too high on average, and their differences hardly beat predicting none (1.15 against 1.26 J/m²). The work functions of 41 faces, nearly all of elements, were 0.31 eV off, and 0.11 eV too low on average. Works between other compounds, and the distance, are unchecked. About a fifth of the library was added after this comparison: most of its magnets, ordered alloys and semimetals, every crystal of over 24 atoms, and those with Pr, Nd or a noble gas.", "properties": {"work of separation": {"bar": "missed, with an error in a change of 1.18 J/m², against a bar of 0.45 and 1.44 for predicting no change", "least_change_taken_as_resolved": "1.45 J/m²"}, "contact potential": {"bar": "missed, with an error in a change of 0.41 eV, against a bar of 0.30 and 0.82 for predicting no change", "least_change_taken_as_resolved": "0.45 eV"}}}, "warnings": ["Nothing tests how far the two crystals would react in time, or whether this interface could be grown. Other faces, endings or oxygen contents can give very different values."], "substrate": {"formula": "Re", "space_group": "P6_3/mmc", "lattice_lengths_A": [2.751, 2.751, 4.448], "face": "(10-10)", "cells_in_the_ending": 1, "outer_planes_before_relaxing": "Re, Re at 0.8 Å, Re at 2.4 Å", "bare_work_function_eV": 4.81}, "film": {"formula": "WSi2", "space_group": "I4/mmm", "lattice_lengths_A": [3.204, 3.204, 7.795], "face": "(001)", "cells_in_the_ending": 1, "outer_planes_before_relaxing": "Si, W at 1.3 Å, Si at 2.6 Å", "on_the_relaxed_bare_face": "each element's outermost atom lies at a depth of 0.0 Å for Si and 1.3 Å for W", "note": "The lattice lengths are the unstrained crystal's, and the bare levels the strained film's.", "bare_work_function_eV": 4.64}, "fit": "6 cells of WSi₂(001) on 5 of Re(10-10), with [110] along [0001], in 61.2 Å² and 104 atoms; the film is strained by +1.2% and −1.8% in the plane and +0.3% along its normal", "values": {"work_of_separation_J_per_m2": 4.91, "shortest_distance_across_A": 2.3, "contact_potential_eV": -0.17}, "standard_errors": {}, "definitions": {"work_of_separation_J_per_m2": "The energy to part the interface into two relaxed slabs, with the film still strained.", "shortest_distance_across_A": "The shortest distance between an atom of the substrate and one of the film.", "contact_potential_eV": "The film's work function less the substrate's, on the bare faces that join."}, "search": ["the learned potential PET-MAD, with D3's dispersion, relaxed 32 placings, and has a work of separation of 5.05 J/m² for this one", "Re ends, before relaxing and in one cell of its face, in Re, Re at 0.8 Å, Re at 2.4 Å", "WSi₂ ends, before relaxing and in one cell of its face, in Si, W at 1.3 Å, Si at 2.6 Å"], "other_endings": [], "bonding": "shortest distance across 2.30 Å (Si–Re, the film's atom first); contacts within 1.17 times their covalent radii and 0.7 Å of both atoms' shortest: Si–Re 31.1 per nm² at 2.30–2.74 Å", "structure": {"cell_A": [[0.0, 4.448, 0.0], [-13.755, 0.0, 0.0], [0.0, 0.0, 35.84]], "symbols": "Re Re Re Re Re Re Re Re Re Re Re Re Re Re Re Re Re Re Re Re Re Re Re Re Re Re Re Re Re Re Re Re Re Re Re Re Re Re Re Re Re Re Re Re Re Re Re Re Re Re Si W Si Si W Si Si W Si Si W Si Si W Si Si W Si Si W Si Si W Si Si W Si Si W Si Si W Si Si W Si Si W Si Si W Si Si W Si Si W Si Si W Si Si W Si", "substrate_atoms": 50, "positions_from_the_learned_potential_A": [[-8.25, 3.33, 6.87], [-9.63, 1.11, 7.51], [-9.63, 3.33, 9.09], [-11.0, 1.11, 9.9], [-8.25, 3.34, 11.51], [-9.63, 1.11, 12.28], [-9.62, 3.33, 13.91], [-10.99, 1.14, 14.7], [-8.22, 3.25, 16.22], [-9.55, 1.02, 17.03], [-5.5, 3.33, 6.87], [-6.88, 1.11, 7.51], [-6.88, 3.33, 9.09], [-8.25, 1.11, 9.9], [-5.5, 3.34, 11.51], [-6.88, 1.11, 12.27], [-6.87, 3.32, 13.9], [-8.24, 1.08, 14.65], [-5.5, 3.38, 16.21], [-6.84, 1.1, 17.02], [-2.75, 3.33, 6.87], [-4.13, 1.11, 7.51], [-4.13, 3.33, 9.09], [-5.5, 1.11, 9.9], [-2.75, 3.34, 11.51], [-4.12, 1.11, 12.27], [-4.13, 3.32, 13.9], [-5.5, 1.12, 14.64], [-2.78, 3.25, 16.21], [-4.16, 1.1, 17.02], [-13.75, 3.33, 6.87], [-1.38, 1.11, 7.51], [-1.38, 3.33, 9.09], [-2.75, 1.11, 9.9], [-0.0, 3.34, 11.51], [-1.37, 1.11, 12.28], [-1.38, 3.33, 13.91], [-2.76, 1.08, 14.65], [-0.02, 3.41, 16.24], [-1.44, 1.02, 17.03], [-11.0, 3.33, 6.87], [-12.38, 1.11, 7.51], [-12.38, 3.33, 9.09], [-13.75, 1.11, 9.9], [-11.0, 3.34, 11.51], [-12.38, 1.12, 12.29], [-12.38, 3.37, 13.92], [-0.01, 1.14, 14.7], [-10.98, 3.41, 16.23], [-12.37, 1.28, 17.0], [-0.91, 2.19, 28.97], [-0.91, 4.41, 27.68], [-0.91, 2.19, 26.43], [-0.92, 4.41, 25.13], [-0.92, 2.19, 23.83], [-0.93, 4.41, 22.55], [-0.93, 2.21, 21.24], [-0.9, 4.45, 20.03], [-0.6, 2.43, 18.63], [-5.49, 2.19, 28.97], [-5.5, 4.41, 27.68], [-5.5, 2.19, 26.43], [-5.5, 4.41, 25.13], [-5.5, 2.19, 23.83], [-5.5, 4.42, 22.5], [-5.5, 2.23, 21.15], [-5.5, 0.01, 19.85], [-5.5, 2.36, 18.61], [-3.2, 4.41, 28.97], [-3.21, 2.19, 27.68], [-3.2, 4.41, 26.43], [-3.21, 2.19, 25.13], [-3.21, 4.41, 23.83], [-3.21, 2.18, 22.51], [-3.22, 4.38, 21.18], [-3.17, 2.15, 19.88], [-2.99, 4.25, 18.62], [-10.08, 2.19, 28.97], [-10.08, 4.41, 27.68], [-10.08, 2.19, 26.43], [-10.08, 4.41, 25.13], [-10.09, 2.19, 23.83], [-10.07, 4.41, 22.55], [-10.07, 2.21, 21.24], [-10.1, 4.45, 20.03], [-10.4, 2.44, 18.63], [-7.79, 4.41, 28.97], [-7.79, 2.19, 27.68], [-7.79, 4.41, 26.43], [-7.79, 2.19, 25.13], [-7.79, 4.41, 23.83], [-7.79, 2.18, 22.51], [-7.78, 4.38, 21.18], [-7.82, 2.15, 19.88], [-8.01, 4.25, 18.62], [-12.37, 4.41, 28.97], [-12.38, 2.19, 27.68], [-12.38, 4.41, 26.43], [-12.38, 2.19, 25.13], [-12.38, 4.41, 23.83], [-12.38, 2.18, 22.58], [-12.37, 4.38, 21.3], [-12.38, 2.14, 20.09], [-12.38, 4.23, 18.75]], "relaxed_positions_A": [[-8.25, 3.33, 6.87], [-9.63, 1.11, 7.51], [-9.63, 3.33, 9.09], [-11.0, 1.11, 9.9], [-8.25, 3.34, 11.51], [-9.64, 1.12, 12.32], [-9.63, 3.35, 13.89], [-11.01, 1.14, 14.76], [-8.21, 3.26, 16.21], [-9.53, 1.02, 17.03], [-5.5, 3.33, 6.87], [-6.88, 1.11, 7.51], [-6.88, 3.33, 9.09], [-8.25, 1.11, 9.9], [-5.5, 3.34, 11.51], [-6.88, 1.11, 12.29], [-6.87, 3.33, 13.86], [-8.24, 1.09, 14.67], [-5.5, 3.39, 16.2], [-6.84, 1.12, 17.03], [-2.75, 3.33, 6.87], [-4.13, 1.11, 7.51], [-4.13, 3.33, 9.09], [-5.5, 1.11, 9.9], [-2.75, 3.34, 11.51], [-4.12, 1.11, 12.29], [-4.13, 3.33, 13.86], [-5.5, 1.12, 14.66], [-2.8, 3.26, 16.21], [-4.16, 1.12, 17.03], [-13.75, 3.33, 6.87], [-1.38, 1.11, 7.51], [-1.38, 3.33, 9.09], [-2.75, 1.11, 9.9], [0.0, 3.34, 11.51], [-1.36, 1.12, 12.32], [-1.37, 3.35, 13.89], [-2.76, 1.09, 14.67], [-0.06, 3.39, 16.28], [-1.47, 1.02, 17.03], [-11.0, 3.33, 6.87], [-12.38, 1.11, 7.51], [-12.38, 3.33, 9.09], [-13.75, 1.11, 9.9], [-11.0, 3.34, 11.51], [-12.38, 1.12, 12.33], [-12.38, 3.34, 13.93], [0.01, 1.14, 14.76], [-10.94, 3.39, 16.28], [-12.38, 1.32, 17.2], [-0.91, 2.17, 29.02], [-0.91, 4.39, 27.73], [-0.91, 2.17, 26.48], [-0.92, 4.39, 25.17], [-0.92, 2.17, 23.88], [-0.92, 4.4, 22.58], [-0.92, 2.2, 21.29], [-0.87, 4.43, 20.01], [-0.66, 2.36, 18.72], [-5.49, 2.17, 29.02], [-5.5, 4.39, 27.73], [-5.5, 2.17, 26.48], [-5.5, 4.39, 25.17], [-5.5, 2.17, 23.88], [-5.5, 4.41, 22.53], [-5.5, 2.22, 21.18], [-5.5, 0.0, 19.88], [-5.5, 2.38, 18.62], [-3.2, 4.39, 29.02], [-3.21, 2.17, 27.73], [-3.21, 4.39, 26.48], [-3.21, 2.17, 25.17], [-3.21, 4.39, 23.88], [-3.22, 2.16, 22.54], [-3.19, 4.36, 21.2], [-3.16, 2.13, 19.89], [-3.03, 4.22, 18.63], [-10.08, 2.17, 29.02], [-10.08, 4.39, 27.73], [-10.08, 2.17, 26.48], [-10.09, 4.39, 25.17], [-10.09, 2.17, 23.88], [-10.09, 4.4, 22.58], [-10.08, 2.2, 21.29], [-10.13, 4.43, 20.01], [-10.35, 2.36, 18.72], [-7.79, 4.39, 29.02], [-7.79, 2.17, 27.73], [-7.79, 4.39, 26.48], [-7.79, 2.17, 25.17], [-7.79, 4.39, 23.88], [-7.78, 2.16, 22.54], [-7.81, 4.36, 21.2], [-7.84, 2.13, 19.89], [-7.97, 4.22, 18.63], [-12.37, 4.39, 29.02], [-12.38, 2.17, 27.73], [-12.38, 4.39, 26.48], [-12.38, 2.17, 25.17], [-12.38, 4.39, 23.88], [-12.38, 2.16, 22.63], [-12.38, 4.34, 21.3], [-12.38, 2.11, 20.16], [-12.38, 3.77, 18.41]], "largest_force_eV_per_A": 0.047}, "run_times": ["structure search with the learned potential PET-MAD and D3 (104 atoms): 191 s on 16 vCPUs (AMD EPYC).", "r²SCAN+rVV10 relaxation of a slab in our DFT code, 3 runs (50 to 104 atoms): 65 to 423 s each on 16 vCPUs (AMD EPYC).", "r²SCAN+rVV10 single point of a slab in our DFT code, 3 runs (50 to 104 atoms): 32 to 134 s each on 16 vCPUs (AMD EPYC)."]}